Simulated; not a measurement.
{"formula": "La5Os2O12", "space_group": "C2/m", "property": "refractive index and optical absorption", "method": {"name": "r²SCAN by independent particles, moved to HSE06's gap, without excitons, local fields, phonons or spin–orbit coupling", "program": "dft", "known_error": "We have no test on magnets, and in our tests on 54 other crystals with direct gaps over 1.2 eV, it missed the refractive index measured below the gap by 3% on average."}, "notes": ["Spin–orbit coupling, which is left out, may change the gap and this spectrum.", "The onsets share the error of HSE06's gap. In our one test on a magnet of a 4d or 5d metal HSE06's gap was about 2 eV wider than the measured one, and in 44 magnetic insulators of 3d metals it missed by 0.7 eV on average.", "The remaining notes are on the crystal's structure and ground state.", "The magnetic orders were compared without spin–orbit coupling, which is strong on Os, and can change which is lowest.", "r²SCAN can choose the wrong magnetic order, or give one to a crystal that really has none."], "caution": "Some of these results are doubtful; see the notes after them.", "values": {"refractive_index_at_long_wavelengths": 2.33, "electronic_permittivity": 5.44, "refractive_index_at_589_nm": 1.97, "refractive_index_at_589_nm_by_polarisation": {"along b": 1.26, "along c": 2.1, "perpendicular to the bc plane": 2.39}, "birefringence_at_long_wavelengths": 0.502, "birefringence_at_589_nm": 1.132, "abbe_number": null, "onset_of_direct_absorption_at_1_per_μm_eV": 1.68, "onset_above_band_gap_eV": 0.43, "onset_of_direct_absorption_at_10_per_μm_eV": 1.73, "direct_absorption_at_589_nm_per_μm": 0.62, "efficiency_of_an_ideal_solar_cell_0.5_μm_thick_by_direct_absorption_percent": 18.0}, "structure": {"cell": {"a": 13.147, "b": 5.79, "c": 7.954, "beta": 107.78}, "sites": [["La", "2a", 0, 0, 0], ["La", "4i", 0.3082, 0, 0.1462], ["La", "4i", 0.3122, 0, 0.6663], ["Os", "4h", 0, 0.2185, 0.5], ["O", "4i", 0.001, 0, 0.6928], ["O", "4i", 0.501, 0, 0.6585], ["O", "8j", 0.1554, 0.2504, 0.0774], ["O", "8j", 0.1576, 0.2438, 0.5776]], "relaxed_in": "r²SCAN", "starting_structure": "a calculated one from the Alexandria database"}, "ground_state": {"method": "r²SCAN", "program": "dft", "energy_above_hull_meV_per_atom": 44, "magnetic_order": "antiferromagnetic"}, "notes_on_the_results": {"notes": ["Every transition is moved up by 0.85 eV, which makes the least direct gap 1.26 eV, as in HSE06. That is also its band gap, to within 0.02 eV.", "The transition across r²SCAN's least direct gap is forbidden or nearly so: its Kane energy 2|p|²/m is under 0.01 eV. No transition at that point up to 3.0 eV higher has a mean Kane energy of 1 eV.", "Direct absorption that is under 1 per μm, but can still matter in a thick piece, begins at the least direct gap of 1.26 eV.", "Some polarisation reaches 1 per μm at 1.62 eV, and at 1.77 eV all of them do, a spread of 0.15 eV. The first polarisation lies at 43° from a and the last at 18° from c, 63° apart. In between, the strongest absorption falls back to 1.2 per μm, at 1.67 eV.", "Up to 8 eV, the mean ε₂, smoothed by 0.1 eV, has peaks of 4.8 at 1.8 eV, 0.78 at 2.4 eV, 4.5 at 3.9 eV and 3.7 at 4.4 eV.", "Light of 589 nm lies above the direct gap, so the index there is the real part of a complex one, which we haven't tested and which can change fast with the wavelength. The mean index rises by 0.1156 from 656 to 486 nm, for an Abbe number of 8.5, which doesn't count, since the crystal absorbs at or near those wavelengths.", "Sunlight (AM1.5G) offers 37.7 mA/cm² above the band gap of 1.25 eV, of which a film 500 nm thick on a mirror, with no reflection at its front, absorbs 20.9. With only the radiative loss of a perfect absorber with that gap, a film's efficiency would be 18.0%. That is as uncertain as the absorption near the edge.", "The shift exceeds the gap that it corrects, so the strength of the absorption near the edge is uncertain. Where that absorption is strong, the index is uncertain too, even at long wavelengths. In a magnet one shift for all transitions is crude, and those within an ion's own shell, which colour many such crystals, are missing. If p, d or f levels of Os form a band edge, spin–orbit coupling mixes them, which can brighten a weak or forbidden transition, though not one that parity forbids, and can shrink the spread between polarisations. r²SCAN misplaces the f levels of La, so the transitions from or to them are unreliable.", "HSE06 can hold up moments and open a false gap in a compound of a 4d or 5d metal that is really a metal, as many ruthenates and molybdates are.", "The remaining notes are on the crystal's structure and ground state.", "The ground state's band edges weren't searched for again with spin–orbit coupling, so its gap with that may be too wide.", "Without a U, the gap in r²SCAN of a compound with moments on an open d shell can be several times too narrow."]}, "run_times": {"this_property": ["HSE06 single point with band energies (38 atoms, 18 k-points, bands at 6 k-points, spin-polarised): 3.1 min on 32 vCPUs (AMD EPYC).", "r²SCAN single point with independent-particle optics (38 atoms, 72 k-points, 419 bands, k·p interpolation between the k-points, spin-polarised): 5.3 min on 16 vCPUs (Intel Xeon).", "r²SCAN single point with independent-particle optics (38 atoms, 72 k-points, 1 k-point for the optics, 184 empty bands, spin-polarised): 2.5 min on 16 vCPUs (Intel Xeon).", "Together these used 3.7 vCPU-hours."]}}